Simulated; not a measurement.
{"film": "amorphous In–Ga oxide (In:Ga = 3:1)", "defect": "an oxygen vacancy", "method": "Plane-wave PAW DFT in VASP 6.6.1, with the potentials In_d, Ga_d_GW, Zn, O and H, at 450 eV, in a periodic amorphous cell of about 72 metal atoms, made self-consistent at the one k-point (¼, ¼, ¼). Each run begins with a rough one in PBEsol, which in a charged cell gives a BRMIX warning, as it starts from neutral atoms. Every run is a single point at a structure that r²SCAN relaxed in our DFT code, in a cell that a learned potential had quenched. A defect's structure is a minimum from a search about one site. It needn't be the lowest there, nor its charge the stable one. The cell has one defect for about 100 O, and a uniform background cancels any charge. Its O are matched to the perfect film's by the least movement, which also names any vacant site, and a distance from the defect is from the nearest of that site and its H. The O K edge is the absorption of X-rays by one O's 1s electron, in the dipole approximation, as the mean of three polarisations. The cell is made self-consistent, without spin, with a whole 1s electron or half of one taken from that O and from the cell, in the meta-GGA r²SCAN or LAK. With that density held, the empty levels are found at four special k-points. A line's energy is its level, plus the cost in total energy of the whole hole in the same functional, plus one constant for each method, which puts crystalline ZnO's highest peak at 537.6 eV, the median of seven published spectra, which span 1.1 eV. Lines are Gaussians, 1 eV wide at half height, and there are no vibrations or excitations of a second electron. Everything is for 528 to 548 eV. The edge is where the cross-section first reaches 0.25 Mb, the mean energy is weighted by it, and a peak is a maximum that stands out by 3% of the highest. An initial-state shift is the depth of r²SCAN's 1s level with no hole, less the mean in the perfect cell. For that, the levels of the half of the atoms that lie furthest from the defect are aligned with the perfect cell's. The O is the hydroxyl's, or at a vacancy the one within 4 Å whose level the vacancy changes most, up or down. It's compared with the O at the same site of the perfect film. A film's spectrum would be the mean over all its O. In, Ga and Zn count as bonded to O within 2.65, 2.35 and 2.5 Å, and to H within 2.45, 2.2 and 2.25, and H to O within 1.3.", "film's_making": "The film is modelled by 8 cubic, periodic and stoichiometric cells of 180 atoms, with no surface and no hydrogen of their own. A learned potential cooled each from a melt, at 10 K/ps from 1,900 to 700 K, at no pressure. r²SCAN relaxed the cells to zero pressure, though a cube keeps a shear stress of about 1 GPa, and aged them: it put a vacancy (neutral, and +2) or a proton at each O, or a hydride beside each metal atom, relaxed, undid that and relaxed again, and kept any form that was over 0.04 eV lower with no O–O or metal–metal bond. A wider search can still find lower ones. A sputtered or ALD film isn't made so, and its structure may differ.", "known_errors": "At three sites in r²SCAN with a whole hole, a 3×3×3 mesh in place of the four k-points changed the cross-section by 1% on average, and moved the edge and peaks by at most 0.1 eV, though a faint peak can come or go. No larger cell was tried, and no second code has repeated a spectrum.", "lab_check": "Six measured peaks of crystalline β-Ga₂O₃, In₂O₃ and Mg(OH)₂ were compared with our nearest ones. On the scale that we had fixed beforehand, from the highest peaks of ZnO and MgO, r²SCAN's with a whole hole were 1.0 eV off on average, or 30% of the peaks' spacing, which misses our bar of 15%. That matched different peaks of MgO, so after seeing the spectra we set the scale here on ZnO alone. On it the miss is 0.5 eV (15%) with a whole hole in either functional, which is no fresh test. Half a hole does as well on the oxides, but gives no separate first peak in the hydroxide. The heights weren't checked, and we found no measured spectrum of a film like these or of a defect.", "series": "O K edges: oxygen vacancies in amorphous In–Ga oxide (In:Ga = 3:1)", "cell": {"name": "cell 5, site 89", "atoms_with_no_defect": "In54 Ga18 O108", "side_Å": 13.21, "film's_density_g/cm³": 6.51}, "charge": "0", "metals_about_the_vacant_site_in_the_perfect_film": "In4", "atoms_within_4_Å_of_the_defect_or_described_below,_by_their_numbers_in_this_cell,_xyz_in_Å": "the vacant site: 0.00 0.00 0.00; In 10: 0.72 -0.84 -1.01; In 6: 1.03 1.36 1.33; In 35: -1.66 1.13 -0.89; In 2: -1.21 -1.11 1.84; O 135: -0.76 2.53 0.58; O 85: 0.52 -2.76 -0.40; O 96: -2.61 0.35 1.09; O 79: 2.87 -0.76 -0.60; O 168: -0.52 0.77 2.90; O 111: 2.22 2.34 -0.10; O 99: -2.60 -0.38 -1.93; O 139: 0.25 -0.98 -3.13; O 148: 0.50 -2.06 2.54; O 153: -2.12 -2.53 0.47; O 143: -0.76 1.90 -2.70; O 136: 2.69 0.26 2.22; In 18: -2.07 2.09 2.23; In 23: 3.39 1.19 -1.41; O 122: 1.93 1.81 -2.87", "O": "atom 135", "is": "the most changed O within 4 Å", "neighbours_(and_how_many_O_each_metal_has)": "Ga at 1.98 Å (4 O), In at 2.15 Å (5 O), In at 2.22 Å (5 O), In at 2.27 Å (5 O)", "from_the_defect_Å": 2.7, "in_the_perfect_film": "Ga at 1.93 Å (4 O), In at 2.13 Å (5 O), In at 2.27 Å (6 O), In at 2.29 Å (6 O)", "moved_from_there_Å": 0.09, "initial-state_shift_in_r²SCAN_eV": 0.68, "of_which_the_change_from_the_perfect_film_eV": 0.35, "absorption_in_the_perfect_film": {"cross-section_in_Mb_at_every_0.5_eV_from_528_eV": {"r²SCAN, whole hole": "0.00 0.00 0.00 0.00 0.00 0.01 0.05 0.11 0.23 0.44 0.74 1.06 1.11 0.91 0.61 0.51 0.59 0.78 0.90 0.93 0.97 0.96 0.84 0.68 0.56 0.49 0.48 0.50 0.48 0.41 0.36 0.31 0.28 0.24 0.22 0.24 0.24 0.23 0.24 0.26 0.28", "r²SCAN, half a hole": "0.00 0.00 0.00 0.00 0.01 0.04 0.08 0.15 0.26 0.43 0.71 1.05 1.22 0.94 0.61 0.53 0.65 0.84 0.92 0.97 1.12 1.20 1.12 0.97 0.81 0.72 0.71 0.67 0.59 0.53 0.46 0.39 0.32 0.28 0.30 0.29 0.27 0.27 0.28 0.30 0.31", "LAK, whole hole": "0.00 0.00 0.00 0.00 0.00 0.01 0.05 0.11 0.23 0.43 0.71 1.00 1.06 0.91 0.64 0.52 0.59 0.75 0.84 0.86 0.91 0.91 0.81 0.68 0.55 0.48 0.45 0.47 0.47 0.42 0.37 0.32 0.27 0.24 0.23 0.24 0.24 0.23 0.23 0.25 0.28"}, "peaks_in_eV_(and_Mb)": {"r²SCAN, whole hole": "533.8 (1.13), 538.2 (0.97)", "r²SCAN, half a hole": "533.9 (1.22), 538.4 (1.20)", "LAK, whole hole": "533.9 (1.07), 538.2 (0.92)"}, "edge_eV": {"r²SCAN, whole hole": 532.05, "r²SCAN, half a hole": 531.96, "LAK, whole hole": 532.05}, "mean_energy_eV": {"r²SCAN, whole hole": 538.22, "r²SCAN, half a hole": 538.49, "LAK, whole hole": 538.23}}, "absorption_with_the_defect": {"cross-section_in_Mb_at_every_0.5_eV_from_528_eV": {"r²SCAN, whole hole": "0.00 0.00 0.00 0.00 0.00 0.02 0.10 0.30 0.47 0.56 0.78 0.81 0.73 0.70 0.67 0.74 0.84 0.89 0.86 0.86 0.84 0.79 0.72 0.60 0.53 0.51 0.47 0.44 0.41 0.36 0.33 0.33 0.32 0.30 0.28 0.28 0.26 0.25 0.26 0.28 0.31", "r²SCAN, half a hole": "0.00 0.00 0.00 0.00 0.01 0.07 0.22 0.40 0.47 0.59 0.81 0.86 0.78 0.69 0.70 0.78 0.90 0.95 0.99 1.04 1.05 1.03 0.91 0.81 0.74 0.69 0.64 0.59 0.51 0.44 0.43 0.41 0.37 0.35 0.34 0.31 0.29 0.29 0.31 0.33 0.33", "LAK, whole hole": "0.00 0.00 0.00 0.00 0.00 0.02 0.11 0.30 0.44 0.53 0.75 0.78 0.70 0.69 0.68 0.76 0.85 0.87 0.80 0.79 0.79 0.76 0.70 0.58 0.51 0.49 0.45 0.42 0.41 0.37 0.34 0.33 0.32 0.30 0.29 0.28 0.26 0.24 0.25 0.27 0.31"}, "peaks_in_eV_(and_Mb)": {"r²SCAN, whole hole": "533.3 (0.83), 536.5 (0.89)", "r²SCAN, half a hole": "533.4 (0.86), 538.2 (1.05)", "LAK, whole hole": "533.3 (0.80), 536.3 (0.88)"}, "edge_eV": {"r²SCAN, whole hole": 531.39, "r²SCAN, half a hole": 531.09, "LAK, whole hole": 531.37}, "mean_energy_eV": {"r²SCAN, whole hole": 538.17, "r²SCAN, half a hole": 538.32, "LAK, whole hole": 538.19}}, "change_from_the_perfect_film_eV": {"edge": {"r²SCAN, whole hole": -0.65, "r²SCAN, half a hole": -0.87, "LAK, whole hole": -0.67}, "mean energy": {"r²SCAN, whole hole": -0.05, "r²SCAN, half a hole": -0.17, "LAK, whole hole": -0.04}}, "run_times": ["r²SCAN ground state, with core levels and field gradients, in VASP, 2 runs (179 to 180 atoms): 512 to 562 s each on 16 vCPUs (AMD EPYC, Intel Xeon).", "r²SCAN single point with a core hole, and its absorption at that density, in VASP, 2 runs (179 to 180 atoms): 2,553 to 2,984 s each on 16 vCPUs (AMD EPYC).", "r²SCAN single point with half a core hole, and its absorption at that density, in VASP, 2 runs (179 to 180 atoms): 2,264 to 2,496 s each on 16 vCPUs (AMD EPYC, Intel Xeon).", "LAK single point with a core hole, and its absorption at that density, in VASP, 2 runs (179 to 180 atoms): 2,711 to 2,725 s each on 16 vCPUs (AMD EPYC).", "LAK ground state, with core levels and field gradients, in VASP, 2 runs (179 to 180 atoms): 850 to 1,007 s each on 16 vCPUs (AMD EPYC, Intel Xeon)."]}